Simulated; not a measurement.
{"reaction": "WBr4 + NH3 → WBr3(NH2) + HBr", "what": "Exchange of Br in tungsten tetrabromide with NH3, in the gas", "ligands": {"NH2": "amido"}, "about": "Each species is calculated as one uncharged molecule in vacuum, in its lowest form found, whatever its form in a real solid, liquid or vapour. Molecules are chosen to fill series, and some have never been made.", "series": ["Exchange of Br in MBr4 with NH3, in the gas", "Exchange of X in WX4 with NH3, in the gas", "Exchange of Br in WBr4 with a co-reactant, in the gas"], "method": {"program": "The DFT code, in Gaussian basis sets, with all electrons and scalar relativity (X2C).", "structures": "Shapes, conformers and spins were searched with the learned potential OrbMol-v2. The lowest few of each spin were then relaxed in PBE0-D3(BJ), which also gave the harmonic vibrations. That used x2c-TZVPPall on C and H, and the energies' basis on other atoms.", "energies": "Single points on those structures, each with a search for lower electronic states, in x2c-TZVPPall (quadruple zeta from K on) with added diffuse functions, and with no counterpoise correction. Open shells are unrestricted, and so is a singlet where that lowers it. Each species has the spin that is lowest in ωB97M-V, which is the main method. ωB97M(2) is a double hybrid. Its second-order term can fail badly for a partly filled d shell, above all in the first row.", "CCSD(T)": "On restricted Hartree–Fock orbitals, in x2c-TZVPPall, plus MP2's change on going to x2c-QZVPPall with added diffuse functions. Hf to Hg instead have cc-pwCVTZ-PP and cc-pwCVQZ-PP, with core potentials. The valence is correlated, with any shells just under it, and the rest is frozen. It isn't extrapolated to a complete basis.", "thermal_terms": "An ideal gas at 1 bar, of rigid rotors with PBE0-D3(BJ)'s unscaled harmonic vibrations. The entropy of modes under about 100 cm⁻¹ is damped by Grimme's formula. Only one conformer counts, so entropies and free energies of floppy molecules are rough. All the methods share these terms, and the spin–orbit shift.", "charges_and_bond_orders": "Intrinsic charges and spin populations come from the DFT code's own form of intrinsic atomic orbitals, and bond orders are Wiberg–Mayer indices in similar orbitals.", "spin_orbit_coupling": "Its shift is that of self-consistent two-component PBE0, in a triple-zeta basis with spin–orbit core potentials on heavy atoms. A light degenerate radical has its first-order lowering instead, and a free F, Cl or Br atom has its hydride's shift plus that lowering (an atom's from the DFT code's built-in PBE atom)."}, "check_against_measurements": "This reaction counts as unchecked, as the check had too few cases like it. On 30 measured exchange enthalpies (nearly all the mean, per ligand, of replacing all of a centre's halides, methyls or hydrides with HF or water), ωB97M-V is off by a mean of 5 kJ/mol (11%), and passes the marks that were set beforehand.", "check_of_the_search": "Of 139 random reactions that were searched again, with 2.5 times the effort and other random starts, 0 of 263 species and 2 of 32 saddles came out over 4 kJ/mol lower. The largest fall in a barrier was 41 kJ/mol (13%). The reaction enthalpies moved by a mean of 0.1 kJ/mol (0.04%). That leaves out 1 whose repeat hadn't ended.", "products_less_reactants": {"enthalpy_at_298_K_kJ_per_mol": {"ωB97M-V": 42.6, "PBE0-D3(BJ)": 50.9, "r²SCAN-D4": 53.5, "ωB97M(2)": 51.4, "CCSD(T)": 47.5}, "agreement": "The 5 values agree on its sign. They span 11 kJ/mol, or 26% of ωB97M-V's.", "its_parts_kJ_per_mol": {"ωB97M-V electronic energy": 52.2, "spin–orbit shift": 1.2, "PBE0-D3(BJ) zero-point energy": -10.0, "heating to 298 K": -0.9}, "PBE0-D3(BJ)_entropy_at_298_K_J_per_mol_K": 17, "ωB97M-V_Gibbs_energy_at_1_bar_kJ_per_mol": {"298 K": 38, "500 K": 33, "700 K": 26}, "D3(BJ)_dispersion's_part_of_PBE0's_value_kJ_per_mol": 1.5}, "barrier": {"path": "One step, in the reactant's spin, in which one molecule of the co-reactant binds to the centre, and passes a hydrogen to the leaving ligand's donor atom. No other mechanism was searched, and one may be faster. Any complex of the two reactants isn't calculated here. Where a Lewis acid meets a base such as NH3 or H2O, the barrier from their complex can be higher by 100 kJ/mol or more.", "search": "It's the lowest found in 16 tries with the learned potential OrbMol-v2, refined in PBE0-D3(BJ). It was followed downhill to both sides in PBE0-D3(BJ) too.", "check_against_measurements": "This kind of step is unchecked, as the check had no such case. A check on 9 measured activation energies (of β-hydride elimination from alkyls of B, Al and Ga, and of the decay of SiH4, Si2H6 and GeH4) missed its marks, as only 5 gave a saddle in PBE0. With ωB97M-V added for such saddles, 9 of the same cases give one, and ωB97M-V is off by a mean of 10 kJ/mol (6.3%), and most on Si2H6, whose saddle lies under its products. Its changes between like molecules are 83% off, and too few are clear for a verdict.", "from_the_separate_reactants_to_the_saddle_without_tunnelling": {"enthalpy_at_298_K_kJ_per_mol": {"ωB97M-V": 52.8, "PBE0-D3(BJ)": 51.5, "r²SCAN-D4": 56.4, "ωB97M(2)": 57.4, "CCSD(T)": 56.0}, "agreement": "The 5 values agree on its sign. They span 6 kJ/mol, or 11% of ωB97M-V's.", "its_parts_kJ_per_mol": {"ωB97M-V electronic energy": 62.9, "spin–orbit shift": 1.6, "PBE0-D3(BJ) zero-point energy": -6.9, "heating to 298 K": -4.8}, "PBE0-D3(BJ)_entropy_at_298_K_J_per_mol_K": -133, "ωB97M-V_Gibbs_energy_at_1_bar_kJ_per_mol": {"298 K": 92, "500 K": 119, "700 K": 145}, "D3(BJ)_dispersion's_part_of_PBE0's_value_kJ_per_mol": -12.7}, "saddle_in_PBE0-D3(BJ)": {"imaginary_wavenumber_cm⁻¹": 573, "breaking": [{"bond": "N–H", "length_Å": 1.645, "order": 0.2}, {"bond": "W–Br", "length_Å": 2.831, "order": 0.28}], "forming": [{"bond": "Br–H", "length_Å": 1.524, "order": 0.71}, {"bond": "W–N", "length_Å": 1.986, "order": 0.9}], "moving_hydrogen's_intrinsic_charge_e": 0.21, "centre's_intrinsic_charge_e": 1.05, "atoms_Å": "W 0.000 0.000 0.000; Br -0.019 -2.003 1.329; Br 0.084 -0.134 -2.392; Br 2.323 0.602 0.373; Br -2.824 -0.197 0.047; N -0.703 1.682 0.788; H -2.102 0.826 0.917; H -0.091 2.215 1.395; H -1.256 2.319 0.226"}}, "rates": {"method": "Transition-state theory for this one path, with no tunnelling or recrossing, for a free precursor molecule in 100 Pa of the co-reactant. It's capped where the step or its reverse would outrun the collisions of hard spheres 5 Å across. Where the two bind by over about 90 kJ/mol, most of the precursor can be held as their complex, and reacts more slowly than this. It's the forward rate alone, in the high-pressure limit, so a small molecule at a reactor's pressure can be far slower, and a surface far faster. The rates aren't checked against measurements, and an error of 10 kJ/mol changes one 8-fold at 300 °C. The methods share their entropies, whose error can be tenfold too, and isn't in the spread.", "200 °C": {"log10_of_the_rate_per_s": {"ωB97M-V": -2.8, "PBE0-D3(BJ)": -2.6, "r²SCAN-D4": -3.2, "ωB97M(2)": -3.3, "CCSD(T)": -3.1}, "spread_across_methods_in_powers_of_ten": 0.6, "in_ωB97M-V": {"set_by": "the saddle", "ΔH_kJ_per_mol": 54, "log10_of_the_prefactor_of_exp(−ΔH/RT)_per_s": 3.2}}, "300 °C": {"log10_of_the_rate_per_s": {"ωB97M-V": -1.7, "PBE0-D3(BJ)": -1.5, "r²SCAN-D4": -2.0, "ωB97M(2)": -2.1, "CCSD(T)": -1.9}, "spread_across_methods_in_powers_of_ten": 0.5, "in_ωB97M-V": {"set_by": "the saddle", "ΔH_kJ_per_mol": 55, "log10_of_the_prefactor_of_exp(−ΔH/RT)_per_s": 3.3}}, "400 °C": {"log10_of_the_rate_per_s": {"ωB97M-V": -0.8, "PBE0-D3(BJ)": -0.7, "r²SCAN-D4": -1.1, "ωB97M(2)": -1.2, "CCSD(T)": -1.1}, "spread_across_methods_in_powers_of_ten": 0.5, "in_ωB97M-V": {"set_by": "the saddle", "ΔH_kJ_per_mol": 56, "log10_of_the_prefactor_of_exp(−ΔH/RT)_per_s": 3.5}}}, "species": [{"species": "WBr4", "name": "tungsten tetrabromide", "formula": "Br4W", "spin": "triplet", "⟨S²⟩_in_ωB97M-V": 2.011, "spins_tried": ["singlet", "triplet"], "electronic_energies_of_other_low_spins_over_this_one_kJ_per_mol": {"broken-symmetry singlet (a mixture of spins, with ⟨S²⟩ = 1.00 in ωB97M-V)": {"ωB97M-V": 29.6, "PBE0-D3(BJ)": 31.2, "r²SCAN-D4": 35.3, "ωB97M(2)": 28.0}}, "starts_relaxed": {"by the learned potential": 22, "by DFT, until clearly higher": 10}, "in_PBE0-D3(BJ)": {"bonds_to_the_centre": [{"ligand": "Br", "count": 4, "distances_Å": {"W–Br": 2.379}, "bond_order": 1.06, "relaxed_force_constant_N_per_m": 251, "ligand's_intrinsic_charge_e": -0.24}], "angles_degrees": {"Br–W–Br": [109, 110]}, "centre's_charge_e": {"intrinsic": 0.96, "Bader": 1.73}, "centre's_intrinsic_spin_population": 1.71, "dipole_moment_D": 0.0, "highest_filled_level_eV": -6.43, "orbital_gap_eV": 3.37, "zero_point_energy_kJ_per_mol": 8.4, "entropy_at_298_K_J_per_mol_K": 412, "strongest_harmonic_infrared_bands_[cm⁻¹,km/mol]": [[286, 124]], "atoms_Å": "W 0.000 0.000 0.000; Br 0.565 -2.307 0.128; Br 0.097 0.716 -2.266; Br 1.535 1.269 1.300; Br -2.201 0.324 0.841"}}, {"species": "NH3", "name": "ammonia", "formula": "H3N", "smiles": "N", "spin": "singlet"}, {"species": "WBr3(NH2)", "name": "amidotribromotungsten", "formula": "H2Br3NW", "spin": "triplet", "⟨S²⟩_in_ωB97M-V": 2.011, "spins_tried": ["singlet", "triplet"], "electronic_energies_of_other_low_spins_over_this_one_kJ_per_mol": {"broken-symmetry singlet (a mixture of spins, with ⟨S²⟩ = 0.92 in ωB97M-V)": {"ωB97M-V": 25.4, "PBE0-D3(BJ)": 26.0, "r²SCAN-D4": 26.8, "ωB97M(2)": 22.0}}, "starts_relaxed": {"by the learned potential": 50, "by DFT, until clearly higher": 11}, "in_PBE0-D3(BJ)": {"bonds_to_the_centre": [{"ligand": "Br", "count": 2, "distances_Å": {"W–Br": 2.401}, "bond_order": 0.97, "relaxed_force_constant_N_per_m": 228, "ligand's_intrinsic_charge_e": -0.31}, {"ligand": "Br", "count": 1, "distances_Å": {"W–Br": 2.412}, "bond_order": 1.03, "relaxed_force_constant_N_per_m": 223, "ligand's_intrinsic_charge_e": -0.29}, {"ligand": "NH2", "count": 1, "distances_Å": {"W–N": 1.898}, "bond_order": 1.2, "relaxed_force_constant_N_per_m": 446, "ligand's_intrinsic_charge_e": -0.18}], "angles_degrees": {"Br–W–Br": [106, 117], "Br–W–N": [96, 114]}, "centre's_charge_e": {"intrinsic": 1.09, "Bader": 1.85}, "centre's_intrinsic_spin_population": 1.77, "dipole_moment_D": 3.12, "highest_filled_level_eV": -5.85, "orbital_gap_eV": 3.08, "zero_point_energy_kJ_per_mol": 73.1, "entropy_at_298_K_J_per_mol_K": 422, "strongest_harmonic_infrared_bands_[cm⁻¹,km/mol]": [[279, 51], [524, 142], [727, 68], [1556, 44], [3530, 65]], "atoms_Å": "W 0.000 0.000 0.000; Br -0.266 2.023 -1.265; Br 0.457 0.249 2.344; Br 1.893 -1.156 -0.947; N -1.270 -1.350 -0.408; H -1.014 -2.208 -0.880; H -2.259 -1.320 -0.194"}}, {"species": "HBr", "name": "hydrogen bromide", "formula": "HBr", "smiles": "Br", "spin": "singlet"}], "run_times": ["search over shapes, conformers and spins, with the learned potential OrbMol-v2, 4 runs (2 to 7 atoms): 10 to 54 s each on 4 vCPUs (AMD EPYC).", "PBE0-D3(BJ) relaxations and vibrations, in the DFT code, 2 runs (5 to 7 atoms): 3,952 to 4,203 s each on 8 vCPUs (AMD EPYC).", "single points in four functionals, with PBE0's charges and bond orders, in the DFT code, 5 runs (5 to 9 atoms): 151 to 295 s each on 8 vCPUs (AMD EPYC).", "PBE0-D3(BJ) relaxations and vibrations, in the DFT code, 2 runs (2 to 4 atoms): 6 to 7 s each on 4 vCPUs (AMD EPYC).", "single points in four functionals, with PBE0's charges and bond orders, in the DFT code, 2 runs (2 to 4 atoms): 10 to 15 s each on 4 vCPUs (AMD EPYC).", "PBE0 single points without and with spin–orbit coupling, in the DFT code, 4 runs (2 to 7 atoms): 3 to 159 s each on 4 vCPUs (AMD EPYC).", "CCSD(T) in a triple-zeta basis, and MP2 in a quadruple-zeta one, in the DFT code, in which at least one calculation stopped for want of memory, 2 runs (5 to 7 atoms): 184 to 298 s each on 16 vCPUs (AMD EPYC).", "CCSD(T) in a triple-zeta basis, and MP2 in a quadruple-zeta one, in the DFT code, 2 runs (5 to 7 atoms): 468 to 560 s each on 32 vCPUs (AMD EPYC).", "CCSD(T) in a triple-zeta basis, and MP2 in a quadruple-zeta one, in the DFT code, 2 runs (2 to 4 atoms): 3 s each on 4 vCPUs (AMD EPYC).", "search for the saddle point, with the learned potential OrbMol-v2 (9 atoms): 62 s on 4 vCPUs (AMD EPYC).", "PBE0-D3(BJ) saddle search and vibrations, in the DFT code (9 atoms): 2,052 s on 8 vCPUs (AMD EPYC).", "PBE0 single points without and with spin–orbit coupling, in the DFT code (9 atoms): 110 s on 8 vCPUs (AMD EPYC).", "CCSD(T) in a triple-zeta basis, and MP2 in a quadruple-zeta one, in the DFT code (9 atoms): 82 s on one H200."]}